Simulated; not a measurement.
{"formula": "Sr4CaO5", "space_group": "I4/m", "property": "point defect", "of": {"defect": "Ca vacancy"}, "method": {"name": "HSE06 supercell at one k-point, with the atoms held where r²SCAN left them after a search in PBEsol, and corrected for its size", "program": "VASP 6.6.1, with our DFT code for the band gap and the permittivities, and pydefect 0.10.1 for the correction", "known_error": "This sort of defect wasn't checked systematically, but donors' levels deeper than 0.1 eV were 0.3 eV from measured ones on average, and anion vacancies' 0.5 eV; it binds localised holes less deeply than our study in r²SCAN, by up to 2 eV in the widest gaps."}, "notes": ["Charges from +2 to −2 were calculated, in a supercell of 50 atoms whose images lie 9.5 Å apart. There, at one mean-value k-point, away from Γ, VASP relaxed 24 defect structures with PBEsol, and then, with r²SCAN, the best at each charge that the defect held. A relaxation stops, often at its first step in the second functional, once it is predicted to gain under 4 meV more in the first or 8 meV in the second, and that gain is counted. One that runs out of steps may have up to 50 meV left. The size correction (after Kumagai and Oba) uses a static permittivity of 18 to 23 by axis.", "At a charge of 0 or above, the vacancy's holes can bond the anions around it in many ways. So further starting structures brought those anions together, or moved one towards the empty site. The most promising new structures, if any, were also relaxed in r²SCAN, and count where it finds them clearly lower. A still lower one isn't ruled out.", "Only the nearest neighbours are listed, so longer bonds may be left out.", "The remaining notes are on the crystal's structure and ground state.", "The gap in r²SCAN is typically 20 to 30% too narrow, by our tests."], "caution": "Some of these results are doubtful; see the notes after them.", "structure": {"cell": {"a": 8.044, "c": 5.101}, "sites": [["Sr", "8h", 0.2021, 0.3995, 0], ["Ca", "2a", 0, 0, 0], ["O", "2b", 0, 0, 0.5], ["O", "8h", 0.0952, 0.7102, 0]], "relaxed_in": "r²SCAN", "starting_structure": "a calculated one from the Alexandria database"}, "values": {"host_band_gap_eV": 4.89, "stable_charges": null, "transition_levels": [{"charges": "+2/-1", "above_valence_band_eV": null, "below_conduction_band_eV": null}, {"charges": "-1/-2", "above_valence_band_eV": 0.72, "below_conduction_band_eV": 4.17}]}, "ground_state": {"method": "r²SCAN", "program": "our DFT code", "energy_above_hull_meV_per_atom": 20, "magnetic_order": "none"}, "notes_on_the_results": {"notes": ["VASP then ran HSE06 on four of the defect's structures and on the perfect cell, with the atoms held. Those are the states that were stable in r²SCAN or might become so, and the hybrid hasn't tested any other charge. The valence-band top is the perfect cell's highest level, moved by r²SCAN's step from its k-point to the true top, and the gap of 4.9 eV is HSE06's by our DFT code.", "As the Fermi level rises through the gap, the defect's charge seems to go from +2 to −1, then −2. (+2/−1) isn't settled: at a charge of +1, its electron might trap itself in so polar a crystal, and no distortion that would trap it was calculated. Whatever that state's energy, the charges +2 and 0 cross 0.58 eV above the valence-band top and 4.30 eV below the conduction-band bottom. The charge of −1 may not be stable at all, since the state at a charge of +1 may lie lower. (−1/−2) lies 0.72 eV above the valence-band top and 4.17 eV below the conduction-band bottom.", "Counting from the valence-band top, the study from r²SCAN's energies, in the same gap, has (+2/−1) unsettled at 0.26 eV; (−1/−2) at 1.16 eV. That study's energy at a charge of −1 isn't plain r²SCAN's, whose self-interaction tends to spread a carrier. The trapped hole's energy is taken from its orbital, as calculated in the same structure without that carrier. Not all of that study's levels are settled.", "At a charge of −2, its 6 nearest O (at first 2.45 to 2.55 Å away) move about 0.3 Å outwards. At a charge of −1, with one unpaired electron and 76% of the atoms' spin on one O, its 6 nearest O (at first 2.45 to 2.55 Å away) move about 0.3 Å outwards. At a charge of +2, one O atom nearby moves 2.1 Å, into the empty site, and then has 2 O at 1.50 Å.", "At a charge of +2, HSE06 leaves a force of 1.0 eV/Å, net of any in the perfect cell, on an atom, so that state might gain up to some tenths of an eV by relaxing. With self-interaction taken out, the study in r²SCAN traps a hole 1.16 eV from the valence-band top, at a charge of −1. Methods can differ by half an eV or more on such a carrier, even on one structure.", "These further numbers aren't settled. By HSE06's own states, at +2, 0, −1 and −2, (+2/−1) lies 0.52 eV above the valence-band top.", "HSE06 often makes so wide a gap too narrow, by a few tenths of an eV or, in the widest, by over 2 eV, so levels may lie further from one edge or both than is given, and one just inside the true gap may be missed."]}, "run_times": {"this_property": ["Our DFT code, r²SCAN single point (10 atoms, 48 k-points): 6 s on 4 vCPUs (AMD EPYC).", "Our DFT code, HSE06 single point with band energies (10 atoms, 45 k-points, bands at 2 k-points): 27 s on 16 vCPUs (AMD EPYC).", "Our DFT code, r²SCAN single point with band energies (10 atoms, 6×6×6 k-mesh, bands at 4 k-points): 10 s on 4 vCPUs (AMD EPYC).", "Our DFT code, r²SCAN DFPT Γ-point phonons, permittivity and Born charges with their ground state (10 atoms, 48 k-points, further k-points of its own for the field's response): 15 s on 16 vCPUs (AMD EPYC).", "pydefect, finite-size charge corrections, 31 runs: 2 to 7 s each on 4 vCPUs (AMD EPYC), summing to 97 s.", "Its runs, timed or not, include those on the perfect crystal, and the semilocal search for the defect's structures."]}}